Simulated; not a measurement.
{"formula": "CuZn3InS5", "space_group": "P1", "property": "spin–orbit splittings at the band edges", "method": {"name": "r²SCAN with spin–orbit coupling", "program": "dft", "known_error": "In our tests on 11 semiconductors with no atom heavier than tellurium, r²SCAN's split-off energies were typically 5% under the measured ones (in Carrier and Wei, arXiv:cond-mat/0403409), while its gaps are usually too narrow, and its spin splittings have had only one test against measurement (Sakano et al., arXiv:1205.3005)."}, "notes": ["The bands, and so the gap, were made self-consistent with spin–orbit coupling, with no atom moved.", "The remaining notes are on the crystal's structure and ground state.", "r²SCAN puts Cu's and Ag's filled d levels too high, so such a compound's gap is typically 0.6 to 1.1 eV too narrow, and can close."], "values": {"r²SCAN_gap_without_the_coupling_eV": 1.31, "r²SCAN_gap_with_the_coupling_eV": 1.3, "valence_top_at": "Γ", "conduction_bottom_at": "Γ", "valence_spin_splitting_meV": 0, "valence_spin_splitting_coefficient_α_eV_Å": "under 0.05", "conduction_spin_splitting_meV": 0, "conduction_spin_splitting_coefficient_α_eV_Å": "under 0.05"}, "structure": {"cell": {"a": 6.321, "b": 6.658, "c": 10.172, "alpha": 109.11, "beta": 90.02, "gamma": 89.97}, "sites": [["Cu", "1a", 0, 0, 0], ["Cu", "1a", 0.4993, 0.8712, 0.3973], ["Zn", "1a", 0.0033, 0.2028, 0.4015], ["Zn", "1a", 0.4972, 0.265, 0.2067], ["Zn", "1a", 0.496, 0.4629, 0.5892], ["Zn", "1a", 0.4987, 0.6697, 0.0017], ["Zn", "1a", 0.9903, 0.4022, 0.7944], ["Zn", "1a", 0.9972, 0.7995, 0.598], ["In", "1a", 0.499, 0.0616, 0.7994], ["In", "1a", 0.9978, 0.5984, 0.1997], ["S", "1a", 0.3627, 0.9988, 0.0099], ["S", "1a", 0.3657, 0.4143, 0.7971], ["S", "1a", 0.3674, 0.7907, 0.5868], ["S", "1a", 0.3694, 0.1957, 0.3999], ["S", "1a", 0.3907, 0.6001, 0.2006], ["S", "1a", 0.8624, 0.88, 0.4077], ["S", "1a", 0.8675, 0.2478, 0.1984], ["S", "1a", 0.8677, 0.6714, 0.9895], ["S", "1a", 0.8672, 0.4698, 0.5974], ["S", "1a", 0.8913, 0.0678, 0.8014]], "relaxed_in": "r²SCAN", "starting_structure": "a calculated one from the Materials Project"}, "ground_state": {"method": "r²SCAN", "program": "dft", "energy_above_hull_meV_per_atom": 11, "magnetic_order": "none"}, "notes_on_the_results": {"notes": ["Without the coupling, neither edge is a threefold level that lies clear of the other bands, so no split-off energy is given.", "Spins at the valence edge: the band's two branches lie within 1 meV of each other. Near Γ they have no splitting that is linear in k, or one with a coefficient under 0.05 eV Å. The fit gives about 0.039, which is too small to be resolved here.", "Spins at the conduction edge: the band's two branches lie within 1 meV of each other. Near Γ they have no splitting that is linear in k, or one with a coefficient under 0.05 eV Å. The fit gives about 0.015, which is too small to be resolved here."]}, "run_times": {"this_property": ["r²SCAN+SOC single point with band energies (20 atoms, 24 k-points, with a search for the band edges over many further k-points): 1.9 min on 16 vCPUs (AMD EPYC)."]}}